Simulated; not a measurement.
{"formula": "Mg2MnIn3S8", "space_group": "C2/m", "property": "lattice thermal conductivity", "of": {"temperature_K": 300}, "method": {"name": "the phonons' Boltzmann equation with three-phonon, four-phonon and isotope scattering but none by electrons or spins, and wave-like tunnelling between branches, on forces from r²SCAN", "program": "The DFT code, phono3py 4.13 and FourPhonon 1.3, with our own scripts for the force constants", "known_error": "In our test of r²SCAN near 300 K on 44 crystals that are bonded in three dimensions, it lay typically 13% above single crystals' measured values and 50% above polycrystals', and one in ten was off by a factor of 2. None of those was a metal or a magnet, or held hydrogen."}, "notes": ["The crystal is taken as perfectly ordered, and any mixing of its elements on one kind of site, as in a solid solution, would usually lower the conductivity, and greatly if their masses differ widely.", "The conductivity is a mean over directions, for the perfect lattice as it is at 0 K, whether or not that survives to this temperature.", "The force constants were fitted to the forces in 50 randomly displaced supercells, without the long-range forces of Born charges, which need a gap.", "The forces are those of the ferromagnetic state that was calculated, at 0 K. Heat that the spins carry is left out, and so is their scattering of phonons. That scattering would lower the lattice's part, above all where the spins are disordered.", "In r²SCAN the crystal has no gap, or one of under 0.1 eV. Heat that electrons carry, which is most of a good metal's, is left out, and so is their scattering of phonons. In our test, InAs, InSb and black phosphorus, whose calculated gaps are under 0.1 eV, came within 13% of their measured conductivities. Cu, TiC and θ-TaN came within 15% of the lattice's part in published calculations that have that scattering, but W was 4 times as high. Al was about 2 to 3.5 times as high as published even without it. TiN, HfN, TaC and NbC, which were checked for their high values, were 4 to 9 times as high as published lattice parts.", "The strongest bonds set the cubic forces' share, which says little of a loosely held atom.", "The carriers' medians are weighted by the heat that each mode carries, and that of the free path needn't be the product of the other two. These medians follow whichever modes still carry the heat, so more scattering can raise them.", "Branches are counted from the lowest at each wavevector.", "The phonons' mesh has 490 wavevectors, and a listed mode's share of the heat is that of all its equivalent wavevectors together. The modes nearest Γ also stand for the longer waves that the mesh misses, so their shares, and those of the lowest frequencies, depend on the mesh.", "Tunnelling between branches is in the conductivity, and is left out of the shares of the heat and of the medians.", "An element's sites are numbered in the order in which the structure lists them.", "The heat capacity and the diffusivity too are the vibrations' alone.", "The supercells' electrons are smeared by 0.2 eV, which weakens any anomaly that comes from the Fermi surface.", "Wavevectors q are in the reciprocal axes of the conventional cell.", "The remaining notes are on the crystal's structure and ground state.", "r²SCAN can give a metal moments that are too large, or that the real one lacks, and can choose the wrong order."], "caution": "The crystal's structure or ground state is in some doubt; see the notes after the results.", "structure": {"cell": {"a": 13.19, "b": 7.498, "c": 7.427, "beta": 123.8}, "sites": [["Mg", "4i", 0.3783, 0, 0.6306], ["Mn", "2a", 0, 0, 0], ["In", "2c", 0, 0, 0.5], ["In", "4e", 0.25, 0.25, 0], ["S", "4i", 0.2381, 0, 0.7475], ["S", "4i", 0.2465, 0, 0.2358], ["S", "8j", 0.0073, 0.2274, 0.776]], "relaxed_in": "r²SCAN", "starting_structure": "a calculated one from the Materials Project"}, "values": {"conductivity_W_per_m_K": 4.3, "conductivity_by_axis_W_per_m_K": {"a": 3.9, "b": 4.8, "c": 4.1}, "principal_conductivities_W_per_m_K": [3.8, 4.4, 4.8], "isotopically_pure_conductivity_W_per_m_K": 4.3, "conductivity_in_100_nm_grains_W_per_m_K": 2.4, "conductivity_by_axis_within_one_100_nm_grain_W_per_m_K": {"a": 2.1, "b": 2.7, "c": 2.3}, "frequency_below_which_heat_is_carried_in_100_nm_grains_cm-1": {"50%": 51, "90%": 189}, "percent_of_heat_by_the_lowest_three_branches_in_100_nm_grains": 66, "lattice_thermal_diffusivity_mm2_per_s": 2.5, "isochoric_heat_capacity_MJ_per_m3_K": 1.73, "heat_carriers": {"median_free_path_nm": 86, "median_speed_km_per_s": 2.9, "median_lifetime_ps": 24, "percent_of_heat_capacity_that_carries_half_the_heat": 0.41}, "frequency_below_which_heat_is_carried_cm-1": {"50%": 38, "90%": 106}, "percent_of_heat_by_frequency_cm-1": {"0 to 20": 18, "20 to 40": 33, "40 to 60": 27, "60 to 80": 8, "80 to 100": 3, "100 to 120": 3, "120 to 140": 1, "140 to 160": 1, "160 to 180": 0, "180 to 200": 1, "over 200": 4}, "percent_of_heat_by_branch": {"1": 24, "2": 38, "3": 18, "4": 2, "5": 1, "6": 5, "7 to 42": 12}, "modes_that_carry_the_most_heat": [{"branch": 2, "at": "q = (1/5, 0, 0)", "equivalent_wavevectors": 2, "frequency_cm-1": 19, "speed_km_per_s": 3.0, "lifetime_ps": 180, "percent_of_heat": 3.7}, {"branch": 3, "at": "q = (0, 1/7, 0)", "equivalent_wavevectors": 2, "frequency_cm-1": 35, "speed_km_per_s": 5.2, "lifetime_ps": 52, "percent_of_heat": 3.7}, {"branch": 2, "at": "q = (0, 1/7, 0)", "equivalent_wavevectors": 2, "frequency_cm-1": 20, "speed_km_per_s": 3.0, "lifetime_ps": 140, "percent_of_heat": 3.4}, {"branch": 2, "at": "q = (1/5, 1/7, −1/7)", "equivalent_wavevectors": 4, "frequency_cm-1": 29, "speed_km_per_s": 3.0, "lifetime_ps": 86, "percent_of_heat": 3.2}, {"branch": 1, "at": "q = (1/5, 0, 0)", "equivalent_wavevectors": 2, "frequency_cm-1": 18, "speed_km_per_s": 3.0, "lifetime_ps": 160, "percent_of_heat": 3.2}, {"branch": 3, "at": "q = (1/5, 0, −1/7)", "equivalent_wavevectors": 2, "frequency_cm-1": 37, "speed_km_per_s": 5.3, "lifetime_ps": 40, "percent_of_heat": 2.9}, {"branch": 1, "at": "q = (1/5, 1/7, −1/7)", "equivalent_wavevectors": 4, "frequency_cm-1": 26, "speed_km_per_s": 3.1, "lifetime_ps": 62, "percent_of_heat": 2.6}, {"branch": 2, "at": "q = (0, 1/7, 1/7)", "equivalent_wavevectors": 4, "frequency_cm-1": 32, "speed_km_per_s": 3.0, "lifetime_ps": 71, "percent_of_heat": 2.6}], "heat_capacity_weighted_anharmonic_linewidth_percent_of_frequency": 2.2, "cubic_forces_at_classical_thermal_displacements_percent_of_harmonic": 19, "four_phonon_percent_of_heat_carrying_phonons_scattering": 7, "tunnelling_percent_of_conductivity": 6}, "ground_state": {"method": "r²SCAN", "program": "dft", "energy_above_hull_meV_per_atom": 32, "magnetic_order": "ferromagnetic"}, "notes_on_the_results": {"notes": ["The direction of the lowest principal value lies 15° from a.", "The conductivity would be 7% higher without four-phonon scattering, and unchanged in the relaxation-time approximation.", "Our own correction for the longest sound waves, which phono3py's mesh samples poorly, gives 17% of the conductivity.", "The grains' walls are taken to scatter every phonon. The conductivity in grains includes 0.28 W/(m K) of tunnelling, which was calculated again with the walls' scattering added to the modes' widths. The values by axis within one grain include tunnelling.", "Tunnelling isn't calculated again for the mean values without four-phonon scattering and with one isotope of each element, but is held at 0.27 W/(m K).", "By the fitted force constants, the lowest optical mode at Γ is 54 cm⁻¹, with 88% of its kinetic energy on In (62% on In2 and 26% on In1) and 12% on S; and the lowest mode of the waves that double the cell, at q = (1, 0, 1/2), is 43 cm⁻¹, moving the atoms mostly along b, with 70% of its kinetic energy on In (47% on In2 and 23% on In1) and 28% on S (12% on S1). A mode can be low because its atoms are heavy, so these shares needn't show which atom is held most loosely.", "A separate calculation of its harmonic spectrum, by frozen waves, found no imaginary mode at its own wavevectors.", "The remaining notes are on the crystal's structure and ground state.", "The crystal's relaxation began in space group R-3m with 14 atoms in the primitive cell, and didn't keep that symmetry.", "The ground state's bands, in r²SCAN, touch or overlap only slightly, and that functional can close a real gap."]}, "run_times": {"this_property": ["Drawing of randomly displaced supercells: 3 s on 4 vCPUs (AMD EPYC).", "r²SCAN single point, 54 runs (spin-polarised): from 41 s (84 atoms, 2×2×2 k-mesh) to 4.6 min (140 atoms, 16 k-points) on 16 vCPUs (AMD EPYC), summing to 1.9 h.", "phono3py and FourPhonon, phonon Boltzmann transport with three-phonon scattering and randomly sampled four-phonon processes, after a fit of force constants to given forces (14 atoms, 490 three-phonon q-points): 7.0 min on 16 vCPUs (AMD EPYC).", "Together these used 32 vCPU-hours."]}}